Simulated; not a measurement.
{"fragment": "H", "formula": "H", "covered_by": "Al*, 24 in the cell, or 17.5 a nm²", "face": "γ-TiAl(110)", "about": "Part of a network of reactions for the thermal atomic layer deposition of TiAl on itself. The slab was cut from the crystal at rev-vdW-DF2's lattice (a = 2.808, c = 4.064 Å), and is 8.4 Å thick, with its lowest 57% of atoms held and Al outermost. Its indices are those of the usual four-atom cell, whose a is √2 times that one. In rev-vdW-DF2 it had the lowest surface energy, by only 1 to 3%, of 8 endings of 5 low-index faces that aren't polar, each in its smallest cell, at chemical potentials midway between those of the film's equilibria with its two neighbouring solids. In rev-vdW-DF2's tests of this slab with Cl, CO and an adatom, a finer k-mesh than the energies' moved an energy of adsorption by up to 0.02 eV (1.3%), a wider cell (where the site was the same) by 0.02 eV (1.4%), and more held layers by 0.09 eV (6.0%), where the percentages are of those energies' mean size. The film is taken to be this form of the crystal, though it may grow in another, or be amorphous. The clean slab has no moment in rev-vdW-DF2, but r²SCAN+rVV10 has a magnetic state that is 5 meV an atom lower, which isn't used.", "method": "Plane-wave PAW DFT in our DFT code. rev-vdW-DF2 made the structures and vibrations, from starts that learned potentials proposed, and r²SCAN+rVV10, optB88-vdW and RPBE are single points on those structures. optB88-vdW is close kin to rev-vdW-DF2, so their agreement shows little. RPBE has no dispersion, so it binds large fragments too weakly, to the slab and to each other. A star marks what is adsorbed. Energies are electronic, with no zero-point energy unless they say so. PET-MAD ran with D3 dispersion. The slab is Al48Ti36, with its lowest 48 atoms held, in a cell of 1.37 nm² by 25 Å, with a dipole correction. Its k-mesh is 2×2 shifted for structures and 3×3 for energies, which are extrapolated from a Gaussian smearing of 0.2 eV. Each energy had a search for lower electronic states. rev-vdW-DF2's also tested for a magnet, and the other methods have spin only where it found one. In a bond or a structure the slab's atoms are marked (s) and the layer's (l), and z is from the slab's highest atom under the layer alone. Atoms count as bonded within 1.22 times the sum of their covalent radii plus 0.1 Å, and hollows of different stacking aren't told apart. Wavenumbers are with the slab held still, so by the reduced mass the stretch of a bond to one of its atoms is too low, by up to about half where that atom is much the lighter. The layer is held still too, so the stretch of a heavy atom's bond to one of its light atoms can be several times too low. The layer serves as the surface. Its atoms stay near their places in the lowest arrangement found in which all touch the slab, and none of the slab's moves by over about 1.8 Å. Each energy is taken against that layer alone. Whatever the equation names is added to the whole layer. Whether such a layer would form, or last at a process's temperature, isn't tested here.", "the_layer_alone_in_rev-vdW-DF2": {"copies_by_their_bonds": {"Al to 4 Al and 1 Ti": 12, "Al to 1 Al": 12}, "contacts_of_bonding_length_between_copies": {"Al–Al": 72}}, "known_errors": ["Against 9 binding energies of H, O and small molecules on Ru, Rh and Ir, derived from measurements, the mean absolute error was 0.33 eV (29% of the mean size) in rev-vdW-DF2, 0.49 (43%) in r²SCAN+rVV10, 0.33 (29%) in optB88-vdW and 0.29 (25%) in RPBE. In rev-vdW-DF2, all of them were too strong. RPBE's error is mostly that of NH₃ and two alkanes, which it binds too weakly or not at all. In rev-vdW-DF2, 7 differences between them of over 0.2 eV (0.61 on average) were 25% off, and 100% had the right sign. So rev-vdW-DF2 missed our pass mark (0.2 eV and 25%, with differences under 50% off and 85% right in sign). Trends between faces are barely tested. No measured case had a halogen, a precursor or a large ligand, or was on Mo or a compound.", "That check is of clean faces. Among spectators only two values were checked, water's binding among O on Ru and CO's barrier to burning among O on Rh (with 0.44 of a layer, against the measured 0.5), and the mean absolute error was 0.18 eV (20% of the mean size) in rev-vdW-DF2, 0.33 (37%) in r²SCAN+rVV10, 0.18 (21%) in optB88-vdW and 0.27 (30%) in RPBE. These are too few for a pass.", "A lower arrangement may exist. A fragment that is no step's reactant has seldom had such a start.", "Of 161 random states and tops on covered faces, a search twice as long from another seed found one lower by over 0.1 eV for 29 (18%), by 1.12 eV at most, and only a higher one for 25. It found one for 1 of the 2 that had none.", "In 14 random cases with no spin in the narrower cells, VASP's r²SCAN+rVV10 gave the saddles' heights over their two ends within 0.008 eV of this program's on average (1.0% of their mean size), and 0.04 eV at worst."], "search": "The learned potential PET-MAD relaxed 32 starts. Another learned potential relaxed the lowest again, with more starts. DFT relaxed 2 of the proposed structures.", "reaction": "0.5 H2(g) → H*", "its_energy_eV": {"covered": {"rev-vdW-DF2": -0.08, "r²SCAN+rVV10": -0.14, "optB88-vdW": -0.09, "RPBE": 0.03, "range": "0.17 eV, of values near zero (0.06 eV without RPBE)", "signs": "too near zero to tell"}, "clean": {"rev-vdW-DF2": -0.57, "r²SCAN+rVV10": -0.64, "optB88-vdW": -0.55, "RPBE": -0.4}}, "rise_from_the_clean_face_eV": {"rev-vdW-DF2": 0.49, "r²SCAN+rVV10": 0.5, "optB88-vdW": 0.46, "RPBE": 0.43, "range": "0.07 eV, 15% of their mean size (0.04 eV without RPBE)", "signs": "agree"}, "in_rev-vdW-DF2": {"bonded": "H to 2 Al", "bonded_on_the_clean_face": "H to 1 Al and 2 Ti", "bonds_to_the_slab_Å": {"H1–Al(l)": [1.82, 1.82]}, "bader_charge_e": -0.81, "work_function_eV": {"the_layer_alone": 4.44, "with_it": 4.39}, "wavenumbers_cm-1": "472 859 969", "structure_Å": "H1 0.00 0.00 3.81; Al(l) 0.00 -1.53 2.82; Al(l) 0.01 1.53 2.82"}, "run_times": ["a search for a fragment's layers with the learned potential PET-MAD (114 atoms): 3,559 s on 16 vCPUs (AMD EPYC).", "anneals by molecular dynamics, and relaxations with a learned potential, and not DFT (108 atoms): 106 s on one shared H100.", "relaxations with a learned potential, and not DFT, 2 runs (108 to 109 atoms): 1 to 3 s each on one shared H100.", "rev-vdW-DF2 relaxation of a slab in our DFT code, 3 runs (108 to 109 atoms): 40 to 197 s each on 16 vCPUs (AMD EPYC, Intel Xeon).", "rev-vdW-DF2 single point on a slab in our DFT code, with a search for lower electronic states, 3 runs (108 to 109 atoms): 25 to 1,187 s each on 16 vCPUs (AMD EPYC, Intel Xeon).", "a search for a fragment's poses with the learned potential PET-MAD (109 atoms): 107 s on 16 vCPUs (AMD EPYC).", "r²SCAN+rVV10 single point on a slab in our DFT code, with a search for lower electronic states, 2 runs (108 to 109 atoms): 190 to 210 s each on 16 vCPUs (AMD EPYC).", "optB88-vdW single point on a slab in our DFT code, with a search for lower electronic states, 2 runs (108 to 109 atoms): 60 to 112 s each on 16 vCPUs (AMD EPYC, Intel Xeon).", "RPBE single point on a slab in our DFT code, with a search for lower electronic states, 2 runs (108 to 109 atoms): 54 to 73 s each on 16 vCPUs (AMD EPYC, Intel Xeon).", "rev-vdW-DF2 force constants of an adsorbate by finite differences in our DFT code (109 atoms): 152 s on 16 vCPUs (AMD EPYC)."]}